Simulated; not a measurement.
{"formula": "C7H9CuMo3N5O10", "space_group": "P2_1/m", "property": "one free layer's structure and bands, and the energy to peel it off the crystal", "method": {"name": "r²SCAN+rVV10, with HSE06 for the gap that is marked so", "program": "dft", "known_error": "Layers with moments or a Hubbard U are all but untested against measurement, and in our tests of r²SCAN+rVV10 on others its exfoliation energies lay within the wide scatter of measurements for three crystals and 35% under the one measurement for a fourth, the gaps of 11 monolayers were on average a fifth narrower than tunnelling spectra give on a substrate (which itself narrows them), and the ionisation energies of three dichalcogenides were within 0.15 eV of the usual values on a substrate, so that with the narrow gaps their affinities came out 0.4 to 0.6 eV too large, while wide-gap BN's ionisation energy was 1.5 eV too small. Those tests were all without HSE06."}, "notes": ["Here k is in the reciprocal vectors of the layer's cell.", "The layer's values leave out spin–orbit coupling.", "The free layer keeps the order of spins that it has within the crystal, though the crystal as a whole is antiferromagnetic, and no other was tried.", "The shortest contact between the crystal's layers is O–H.", "The layer was relaxed with about 14 Å of vacuum between its images, keeping its symmetry, and wasn't tested for distortions or unstable vibrations. Its cell is converged to about 0.3% by its stress, with any steps made between relaxations in fixed cells.", "The space group and the ground state are the bulk crystal's, as are the sizes of the errors in the later notes, though their warnings about the method hold for the layer too.", "The remaining notes are on the crystal's structure and ground state.", "r²SCAN binds monovalent Cu in oxides too weakly against divalent Cu and the metal, by about 0.1 eV for each Cu atom in our test against measurement. So it makes Cu₂O unstable against CuO and Cu, though the real one is stable.", "Without a U, the gap in r²SCAN+rVV10 of a compound with moments on an open d shell can be several times too narrow.", "r²SCAN+rVV10 can choose the wrong magnetic order, or give one to a crystal that really has none."], "caution": "Some of these results are doubtful; see the notes after them.", "values": {"exfoliation_energy_meV_per_Å2": 30.8, "exfoliation_energy_meV_per_atom": 29, "layer_band_gap_eV": 1.53, "layer_gap_is_direct": null, "layer_least_direct_gap_within_one_spin_eV": 1.58, "layer_least_direct_gap_at": "k = (0.5, −0.5)", "layer_band_gap_hse06_eV": 3.09, "layer_ionisation_energy_eV": 6.09, "layer_electron_affinity_eV": 4.57, "layer_magnetic_order": "ferrimagnetic", "layer_net_moment_μB_per_formula_unit": 0.0, "layer_thickness_between_outermost_nuclei_Å": 15.49, "layer_strain_when_freed_percent": {"least": -1.4, "greatest": 0.7}, "layer_spacing_in_the_crystal_Å": 11.35, "shortest_contact_between_layers_Å": 2.2}, "structure": {"free_layer": {"layer_group_in_its_standard_setting": "p-1", "cell": {"a": 7.511, "b": 8.694, "gamma": 91.2}, "columns": ["element", "x", "y", "height_Å", "moment_within_its_sphere_μB"], "atoms": [["Cu", 0.0, 0.0, 0.0, 0.68], ["Cu", 0.5, 0.0, 0.0, -0.68], ["Mo", 0.506, 0.6272, -1.452, -0.01], ["Mo", 0.9991, 0.6258, -1.438, 0.01], ["Mo", 0.2467, 0.3296, -1.41, 0.0], ["Mo", 0.7533, 0.6704, 1.41, 0.0], ["Mo", 0.0009, 0.3742, 1.438, 0.01], ["Mo", 0.494, 0.3728, 1.452, -0.01], ["C", 0.7895, 0.9988, -5.839, 0.0], ["C", 0.709, 0.2466, -5.648, 0.0], ["C", 0.8394, 0.8379, -5.548, 0.0], ["C", 0.6567, 0.4022, -5.221, 0.0], ["C", 0.7512, 0.1171, -4.92, 0.0], ["C", 0.8951, 0.0834, -2.713, 0.0], ["C", 0.6085, 0.0982, -2.688, 0.0], ["C", 0.3915, 0.9018, 2.688, 0.0], ["C", 0.1049, 0.9166, 2.713, 0.0], ["C", 0.2488, 0.8829, 4.92, 0.0], ["C", 0.3433, 0.5978, 5.221, 0.0], ["C", 0.1606, 0.1621, 5.548, 0.0], ["C", 0.291, 0.7534, 5.648, 0.0], ["C", 0.2105, 0.0012, 5.839, 0.0], ["O", 0.5349, 0.627, -3.122, 0.0], ["O", 0.2463, 0.3176, -3.111, 0.0], ["O", 0.9671, 0.6172, -3.105, 0.0], ["O", 0.2511, 0.58, -1.348, 0.0], ["O", 0.0398, 0.8217, -1.097, 0.06], ["O", 0.4705, 0.8215, -1.074, -0.06], ["O", 0.4861, 0.3955, -1.009, -0.01], ["O", 0.0101, 0.3927, -0.977, 0.01], ["O", 0.7511, 0.6168, -0.911, 0.0], ["O", 0.2466, 0.1366, -0.892, 0.0], ["O", 0.7534, 0.8634, 0.892, 0.0], ["O", 0.2489, 0.3832, 0.911, 0.0], ["O", 0.9899, 0.6073, 0.977, 0.01], ["O", 0.5139, 0.6045, 1.009, -0.01], ["O", 0.5295, 0.1785, 1.074, -0.06], ["O", 0.9602, 0.1783, 1.097, 0.06], ["O", 0.7489, 0.42, 1.348, 0.0], ["O", 0.0329, 0.3828, 3.105, 0.0], ["O", 0.7537, 0.6824, 3.111, 0.0], ["O", 0.4651, 0.373, 3.122, 0.0], ["N", 0.7727, 0.0519, -7.075, 0.0], ["N", 0.7244, 0.2002, -6.926, 0.0], ["N", 0.7519, 0.1046, -3.511, 0.0], ["N", 0.8417, 0.0657, -1.475, 0.04], ["N", 0.6616, 0.0754, -1.458, -0.04], ["N", 0.3384, 0.9246, 1.458, -0.04], ["N", 0.1583, 0.9343, 1.475, 0.04], ["N", 0.2481, 0.8954, 3.511, 0.0], ["N", 0.2756, 0.7998, 6.926, 0.0], ["N", 0.2273, 0.9481, 7.075, 0.0], ["H", 0.7033, 0.264, -7.747, 0.0], ["H", 0.8471, 0.7737, -6.479, 0.0], ["H", 0.643, 0.4785, -6.078, 0.0], ["H", 0.9682, 0.8321, -5.046, 0.0], ["H", 0.7424, 0.781, -4.89, 0.0], ["H", 0.5298, 0.3987, -4.689, 0.0], ["H", 0.7556, 0.4534, -4.546, 0.0], ["H", 0.0309, 0.0828, -3.058, 0.0], ["H", 0.4727, 0.1097, -3.016, 0.0], ["H", 0.5273, 0.8903, 3.016, 0.0], ["H", 0.9691, 0.9172, 3.058, 0.0], ["H", 0.2444, 0.5466, 4.546, 0.0], ["H", 0.4702, 0.6013, 4.689, 0.0], ["H", 0.2576, 0.219, 4.89, 0.0], ["H", 0.0318, 0.1679, 5.046, 0.0], ["H", 0.357, 0.5215, 6.078, 0.0], ["H", 0.1529, 0.2263, 6.479, 0.0], ["H", 0.2967, 0.736, 7.747, 0.0]], "relaxed_in": "r²SCAN+rVV10"}, "bulk_crystal": {"cell": {"a": 8.745, "b": 7.525, "c": 11.353, "beta": 90.74}, "sites": [["Cu", "2a", 0, 0, 0], ["Mo", "2e", 0.3284, 0.25, 0.8787], ["Mo", "4f", 0.3758, 0.0021, 0.1239], ["C", "2e", 0.0234, 0.25, 0.5038], ["C", "2e", 0.1846, 0.25, 0.4652], ["C", "2e", 0.5986, 0.25, 0.481], ["C", "2e", 0.7653, 0.25, 0.505], ["C", "2e", 0.8911, 0.25, 0.4318], ["C", "4f", 0.0913, 0.606, 0.7637], ["O", "2e", 0.1357, 0.25, 0.9191], ["O", "2e", 0.3279, 0.25, 0.7292], ["O", "2e", 0.3826, 0.25, 0.0827], ["O", "2e", 0.5799, 0.25, 0.8899], ["O", "4f", 0.1795, 0.5346, 0.0983], ["O", "4f", 0.3918, 0.0213, 0.2719], ["O", "4f", 0.3922, 0.0125, 0.9166], ["N", "2e", 0.8278, 0.25, 0.6138], ["N", "2e", 0.8934, 0.25, 0.3071], ["N", "2e", 0.9829, 0.25, 0.6164], ["N", "4f", 0.0701, 0.6595, 0.8721], ["H", "2e", 0.261, 0.25, 0.5415], ["H", "2e", 0.5357, 0.25, 0.5633], ["H", "2e", 0.77, 0.25, 0.6901], ["H", "4f", 0.0905, 0.0301, 0.7323], ["H", "4f", 0.2097, 0.1335, 0.4112], ["H", "4f", 0.4354, 0.6333, 0.5704]], "relaxed_in": "r²SCAN+rVV10", "starting_structure": "a measured one from the Crystallography Open Database"}}, "ground_state": {"method": "r²SCAN+rVV10", "program": "dft", "energy_above_hull_meV_per_atom": 190, "magnetic_order": "antiferromagnetic"}, "notes_on_the_results": {"notes": ["The layer changes its shape when it's freed, with atoms moving by up to 0.9 Å.", "The layer's gap comes out indirect, with its valence top at Γ and its conduction bottom at k = (0.5, −0.5), but by under 0.1 eV, too little for the method to settle.", "In HSE06, by the DFT code, at the same positions and without spin–orbit coupling, the layer's gap is 3.09 eV. The crystal's gap in HSE06 is 2.72 eV.", "Another pattern of opposed spins may be lower in the crystal."]}, "run_times": {"this_property": ["r²SCAN+rVV10 single point, 5 runs (70 atoms, spin-polarised): from 28 s to 43 s (both of those: 3×3×3 k-mesh) on 16 vCPUs (AMD EPYC), summing to 2.8 min.", "r²SCAN+rVV10 relaxation in a fixed cell, 7 runs (70 atoms, 9 k-points, spin-polarised, cell with vacuum): from 77 s (7 steps) to 3.2 min (19 steps) on 16 vCPUs (AMD EPYC), summing to 14 min.", "r²SCAN+rVV10 single point with band energies, 2 runs (70 atoms, 9 k-points, spin-polarised, cell with vacuum): 1.7 min (bands at 42 k-points) and 1.7 min (bands at 28 k-points) on 16 vCPUs (AMD EPYC).", "HSE06 single point with band energies, 2 runs (70 atoms, spin-polarised): 77 s (12 k-points, bands at 2 k-points) and 1.8 min (4 k-points, bands at 1 k-point, cell with vacuum) on 32 vCPUs (AMD EPYC).", "Together these used 7.1 vCPU-hours."]}}